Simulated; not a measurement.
{"material": "Pt(001) on C(0001) (graphite structure)", "family": "metal films on covalent crystals", "design": {"metal": "Pt(001)", "substrate": "graphite(0001)"}, "interface": "Pt(001) on C(0001) (graphite structure)", "metal_structure": "fcc", "model": "A clean film on a clean face, at 0 K. It is strained to a common cell with at least six of its atoms to a layer, and never to a smaller one or a multiple of that, even where the two lattices match, so it usually meets the face at many different sites. The work of adhesion is the work to part them, or twice the metal's surface energy if that is less. The contact angle follows from it by the Young–Dupré equation.", "method": "r²SCAN+rVV10 with PAW at 450 eV, in the DFT code. The learned potential PET-MAD searched for the face's reconstruction and the film's placing, and DFT relaxed the lowest that it found, with the ceramic's lower half held and the film's outer layers rigid. There is no dipole correction. The ceramic's surface energy is for a slab 50 Å thick, with four times the layers of the one under the film and all its atoms free, by r²SCAN+rVV10, with its own PAW datasets and a smooth cutoff centred on 450 eV, with a dipole correction and 0.05 eV of smearing. A slab half as thick gives the same within 1%. Each material's crystal, the ceramic's surface energy, the metal's and an insulator's band edges were calculated once beforehand, and aren't among this design's timed runs. The crystals and edges are from the DFT code, and a surface energy whose method isn't given above is from the DFT code.", "check_against_measurements": {"summary": "This method failed its check. The work of adhesion was compared with published wetting, mostly read at second hand. Nearly all is of liquid drops, whose works were divided by 0.78, the median ratio of the liquids' measured tensions to the calculated surface energies. On 27 pairs, changes were 0.65 J/m² off, where 0.45 was allowed and predicting none gives 0.61, and the values were 0.7 J/m² too high on average, perhaps because the measured faces were oxidised. Changes of metal on one crystal were 0.44 off, against 0.70, and changes of crystal 0.92, against 0.36. The angle was not scored, and the height and the barrier are unchecked. Only six of the listed crystals were compared, and no film of Sb, Bi or a compound.", "properties": {}}, "caution": "Some of these results are doubtful; see the notes after them.", "work_of_adhesion_J_per_m2": 0.58, "work_to_part_J_per_m2": 0.58, "work_to_part_before_sides_relax_J_per_m2": 0.59, "work_to_part_by_PET_MAD_J_per_m2": 0.06, "given_back_as_sides_relax_J_per_m2": {"film": 0.0, "ceramic": 0.01}, "contact_angle_degrees": 140, "metal_surface_energy_J_per_m2": 2.5, "ceramic_surface_energy_mean_of_both_faces_J_per_m2": 0.22, "first_layer_above_highest_ceramic_atom_angstrom": 3.32, "first_layer_to_nearest_ceramic_atom": {"Pt–C": {"least_angstrom": 3.32, "mean_angstrom": 3.4, "film_atoms": 8, "film_atoms_near_the_least": 8, "near_means_within_angstrom": 0.35}}, "in_the_top_angstrom_of_a_cell_of_the_bare_face": "2 C", "area_angstrom2": 62.6, "film_principal_strains": [0.0561, -0.0379], "angle_as_laid_between_film_shortest_in_plane_bond_and_face_shortest_repeat_degrees": 5.2, "k_mesh": [4, 3, 1], "structure_relaxed_by_PET_MAD": {"cell_angstrom": [[-1.228, 6.379, 0.0], [-9.82, 0.0, 0.0], [0.0, 0.0, 31.131]], "elements": ["C", "C", "C", "C", "C", "C", "C", "C", "C", "C", "C", "C", "C", "C", "C", "C", "C", "C", "C", "C", "C", "C", "C", "C", "C", "C", "C", "C", "C", "C", "C", "C", "C", "C", "C", "C", "C", "C", "C", "C", "C", "C", "C", "C", "C", "C", "C", "C", "C", "C", "C", "C", "C", "C", "C", "C", "C", "C", "C", "C", "C", "C", "C", "C", "C", "C", "C", "C", "C", "C", "C", "C", "C", "C", "C", "C", "C", "C", "C", "C", "C", "C", "C", "C", "C", "C", "C", "C", "C", "C", "C", "C", "C", "C", "C", "C", "Pt", "Pt", "Pt", "Pt", "Pt", "Pt", "Pt", "Pt", "Pt", "Pt", "Pt", "Pt", "Pt", "Pt", "Pt", "Pt", "Pt", "Pt", "Pt", "Pt", "Pt", "Pt", "Pt", "Pt", "Pt", "Pt", "Pt", "Pt", "Pt", "Pt", "Pt", "Pt"], "positions_angstrom": [[-8.63, 6.362, 5.5], [-8.63, 2.109, 5.5], [-9.857, 4.235, 5.5], [-6.174, 6.362, 5.5], [-6.174, 2.109, 5.5], [-7.402, 4.235, 5.5], [-3.719, 6.362, 5.5], [-3.719, 2.109, 5.5], [-4.947, 4.235, 5.5], [-1.264, 6.362, 5.5], [-1.264, 2.109, 5.5], [-2.492, 4.235, 5.5], [-6.174, 0.692, 5.5], [-7.402, 2.818, 5.5], [-8.63, 4.944, 5.5], [-3.719, 0.692, 5.5], [-4.947, 2.818, 5.5], [-6.174, 4.944, 5.5], [-1.264, 0.692, 5.5], [-2.492, 2.818, 5.5], [-3.719, 4.944, 5.5], [-8.63, 0.692, 5.5], [-9.857, 2.818, 5.5], [-1.264, 4.944, 5.5], [-7.365, 0.0, 9.065], [-8.593, 2.126, 9.065], [-9.82, 4.252, 9.065], [-4.91, 0.0, 9.065], [-6.138, 2.126, 9.065], [-7.365, 4.252, 9.065], [-2.455, 0.0, 9.065], [-3.683, 2.126, 9.065], [-4.91, 4.252, 9.065], [0.0, 0.0, 9.065], [-1.228, 2.126, 9.065], [-2.455, 4.252, 9.065], [-7.365, 1.418, 9.065], [-8.593, 3.544, 9.065], [-9.82, 5.67, 9.065], [-4.91, 1.418, 9.065], [-6.138, 3.544, 9.065], [-7.365, 5.67, 9.065], [-2.455, 1.418, 9.065], [-3.683, 3.544, 9.065], [-4.91, 5.67, 9.065], [-9.82, 1.418, 9.065], [-1.228, 3.544, 9.065], [-2.455, 5.67, 9.065], [-7.352, -0.008, 12.792], [-8.58, 2.118, 12.791], [-9.808, 4.244, 12.786], [-4.898, -0.008, 12.782], [-6.125, 2.118, 12.788], [-7.352, 4.244, 12.79], [-2.442, -0.008, 12.77], [-3.67, 2.118, 12.772], [-4.898, 4.244, 12.775], [0.013, -0.008, 12.782], [-1.215, 2.118, 12.776], [-2.442, 4.244, 12.771], [-6.125, 0.701, 12.789], [-7.353, 2.827, 12.792], [-8.58, 4.953, 12.792], [-3.67, 0.701, 12.774], [-4.898, 2.827, 12.778], [-6.125, 4.953, 12.783], [-1.215, 0.701, 12.774], [-2.442, 2.827, 12.771], [-3.67, 4.953, 12.77], [-8.58, 0.701, 12.79], [-9.808, 2.827, 12.785], [-1.215, 4.953, 12.779], [-7.331, -0.008, 16.447], [-8.558, 2.118, 16.445], [-9.786, 4.245, 16.446], [-4.875, -0.009, 16.448], [-6.104, 2.117, 16.448], [-7.332, 4.244, 16.451], [-2.42, -0.008, 16.449], [-3.647, 2.118, 16.448], [-4.874, 4.244, 16.448], [-9.786, -0.008, 16.444], [-1.193, 2.118, 16.447], [-2.421, 4.244, 16.449], [-7.33, 1.409, 16.446], [-8.557, 3.536, 16.449], [-9.785, 5.662, 16.448], [-4.876, 1.409, 16.445], [-6.103, 3.535, 16.446], [-7.33, 5.661, 16.446], [-2.421, 1.409, 16.449], [-3.648, 3.535, 16.45], [-4.875, 5.662, 16.449], [-9.786, 1.41, 16.446], [-1.194, 3.535, 16.446], [-2.421, 5.661, 16.447], [-11.516, 6.677, 19.846], [-9.823, 4.276, 19.843], [-9.357, 8.256, 19.847], [-15.336, 7.447, 19.846], [-13.653, 5.064, 19.842], [-13.204, 9.065, 19.84], [-17.497, 5.87, 19.845], [-17.032, 9.85, 19.846], [-11.278, 8.661, 21.729], [-9.59, 6.266, 21.731], [-7.902, 3.873, 21.73], [-15.113, 9.453, 21.73], [-13.425, 7.063, 21.732], [-11.738, 4.672, 21.73], [-17.261, 7.858, 21.731], [-15.574, 5.465, 21.73], [-11.505, 6.665, 23.668], [-9.817, 4.273, 23.668], [-9.357, 8.26, 23.668], [-15.341, 7.463, 23.668], [-13.653, 5.071, 23.668], [-13.193, 9.057, 23.668], [-17.489, 5.868, 23.668], [-17.029, 9.855, 23.668], [-11.275, 8.659, 25.631], [-9.587, 6.267, 25.631], [-7.899, 3.875, 25.631], [-15.111, 9.456, 25.631], [-13.423, 7.064, 25.631], [-11.735, 4.672, 25.631], [-17.259, 7.861, 25.631], [-15.571, 5.47, 25.631]]}, "structure_relaxed_by_DFT": {"cell_angstrom": [[-1.228, 6.379, 0.0], [-9.82, 0.0, 0.0], [0.0, 0.0, 31.131]], "elements": ["C", "C", "C", "C", "C", "C", "C", "C", "C", "C", "C", "C", "C", "C", "C", "C", "C", "C", "C", "C", "C", "C", "C", "C", "C", "C", "C", "C", "C", "C", "C", "C", "C", "C", "C", "C", "C", "C", "C", "C", "C", "C", "C", "C", "C", "C", "C", "C", "C", "C", "C", "C", "C", "C", "C", "C", "C", "C", "C", "C", "C", "C", "C", "C", "C", "C", "C", "C", "C", "C", "C", "C", "C", "C", "C", "C", "C", "C", "C", "C", "C", "C", "C", "C", "C", "C", "C", "C", "C", "C", "C", "C", "C", "C", "C", "C", "Pt", "Pt", "Pt", "Pt", "Pt", "Pt", "Pt", "Pt", "Pt", "Pt", "Pt", "Pt", "Pt", "Pt", "Pt", "Pt", "Pt", "Pt", "Pt", "Pt", "Pt", "Pt", "Pt", "Pt", "Pt", "Pt", "Pt", "Pt", "Pt", "Pt", "Pt", "Pt"], "positions_angstrom": [[-8.63, 6.362, 5.5], [-8.63, 2.109, 5.5], [-9.857, 4.235, 5.5], [-6.174, 6.362, 5.5], [-6.174, 2.109, 5.5], [-7.402, 4.235, 5.5], [-3.719, 6.362, 5.5], [-3.719, 2.109, 5.5], [-4.947, 4.235, 5.5], [-1.264, 6.362, 5.5], [-1.264, 2.109, 5.5], [-2.492, 4.235, 5.5], [-6.174, 0.692, 5.5], [-7.402, 2.818, 5.5], [-8.63, 4.944, 5.5], [-3.719, 0.692, 5.5], [-4.947, 2.818, 5.5], [-6.174, 4.944, 5.5], [-1.264, 0.692, 5.5], [-2.492, 2.818, 5.5], [-3.719, 4.944, 5.5], [-8.63, 0.692, 5.5], [-9.857, 2.818, 5.5], [-1.264, 4.944, 5.5], [-7.365, 0.0, 9.065], [-8.593, 2.126, 9.065], [-9.82, 4.252, 9.065], [-4.91, 0.0, 9.065], [-6.138, 2.126, 9.065], [-7.365, 4.252, 9.065], [-2.455, 0.0, 9.065], [-3.683, 2.126, 9.065], [-4.91, 4.252, 9.065], [0.0, 0.0, 9.065], [-1.228, 2.126, 9.065], [-2.455, 4.252, 9.065], [-7.365, 1.418, 9.065], [-8.593, 3.544, 9.065], [-9.82, 5.67, 9.065], [-4.91, 1.418, 9.065], [-6.138, 3.544, 9.065], [-7.365, 5.67, 9.065], [-2.455, 1.418, 9.065], [-3.683, 3.544, 9.065], [-4.91, 5.67, 9.065], [-9.82, 1.418, 9.065], [-1.228, 3.544, 9.065], [-2.455, 5.67, 9.065], [-7.37, -0.014, 12.537], [-8.597, 2.112, 12.537], [-9.825, 4.239, 12.536], [-4.914, -0.014, 12.534], [-6.142, 2.112, 12.536], [-7.37, 4.239, 12.537], [-2.459, -0.014, 12.531], [-3.687, 2.112, 12.532], [-4.914, 4.239, 12.533], [-0.004, -0.014, 12.534], [-1.232, 2.112, 12.533], [-2.459, 4.239, 12.532], [-6.143, 0.695, 12.536], [-7.37, 2.821, 12.537], [-8.598, 4.947, 12.537], [-3.688, 0.695, 12.532], [-4.915, 2.821, 12.533], [-6.143, 4.947, 12.535], [-1.233, 0.695, 12.532], [-2.46, 2.821, 12.531], [-3.688, 4.947, 12.531], [-8.598, 0.695, 12.536], [-9.826, 2.821, 12.535], [-1.233, 4.947, 12.533], [-7.316, -0.007, 15.98], [-8.543, 2.119, 15.981], [-9.77, 4.246, 15.978], [-4.859, -0.008, 15.968], [-6.087, 2.118, 15.974], [-7.315, 4.244, 15.978], [-2.405, -0.007, 15.944], [-3.632, 2.119, 15.95], [-4.859, 4.245, 15.959], [-9.77, -0.007, 15.966], [-1.178, 2.119, 15.954], [-2.405, 4.245, 15.945], [-7.314, 1.41, 15.981], [-8.542, 3.537, 15.978], [-9.77, 5.664, 15.974], [-4.859, 1.41, 15.966], [-6.087, 3.536, 15.978], [-7.314, 5.662, 15.982], [-2.404, 1.41, 15.944], [-3.631, 3.536, 15.945], [-4.859, 5.663, 15.953], [-9.77, 1.411, 15.968], [-1.178, 3.537, 15.96], [-2.405, 5.662, 15.95], [-11.508, 6.666, 19.299], [-9.819, 4.271, 19.296], [-9.359, 8.259, 19.298], [-15.341, 7.459, 19.299], [-13.654, 5.068, 19.303], [-13.196, 9.057, 19.303], [-17.492, 5.868, 19.297], [-17.031, 9.855, 19.296], [-11.276, 8.657, 21.182], [-9.588, 6.265, 21.181], [-7.901, 3.874, 21.181], [-15.114, 9.455, 21.183], [-13.425, 7.063, 21.183], [-11.736, 4.671, 21.183], [-17.262, 7.861, 21.181], [-15.574, 5.469, 21.182], [-11.507, 6.664, 23.084], [-9.819, 4.272, 23.084], [-9.359, 8.259, 23.084], [-15.343, 7.462, 23.084], [-13.655, 5.07, 23.084], [-13.195, 9.056, 23.084], [-17.492, 5.867, 23.084], [-17.031, 9.853, 23.084], [-11.277, 8.658, 25.047], [-9.589, 6.266, 25.047], [-7.901, 3.874, 25.047], [-15.113, 9.455, 25.047], [-13.425, 7.063, 25.047], [-11.737, 4.671, 25.047], [-17.261, 7.86, 25.047], [-15.574, 5.468, 25.047]]}, "notes_on_the_results": {"warnings": ["The ceramic itself would cleave for less than the work of adhesion, at 0.43 J/m².", "The film lies on a thinner slab than the surface energy is for, and wasn't tried on a thicker one.", "PET-MAD has no long-range dispersion, and widens the gaps between this crystal's layers. The lowest is held 6% too wide. DFT may have stopped before the upper ones closed, so a rise of the whole top layer isn't the film's doing, and the work to part may be a little low.", "The film lies far from the ceramic, and its relaxation tested each atom's force but not the net pull on the film. So it may lie a little high, which would make the work to part a little low."]}, "run_times": ["search of a film's placings with PET-MAD (128 atoms): 84 s on 16 vCPUs (AMD EPYC).", "r²SCAN+rVV10 relaxation of a slab, 5 runs (32 to 128 atoms): 44 to 467 s each on 16 vCPUs (Intel Xeon)."]}